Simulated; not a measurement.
{"formula": "LaZrSe3", "space_group": "C2/m", "property": "orbital make-up of the electronic states", "method": {"name": "r²SCAN+rVV10, with Löwdin's projections of the states", "program": "our DFT code", "known_error": "In our tests on 61 crystals, our DFT code and VASP agreed within 0.05 eV on a centre and 1 point on a share nine times in ten, but another choice of orbitals often changes a share by 10 to 60% of itself, and typically moves a centre by 0.1 eV, or by 0.3 for an early metal's d and 0.7 for a metal's p."}, "notes": ["Our DFT code projects the states on free atoms' orbitals, made orthogonal by Löwdin's method, and our own script averages over energy, so counts and shares are approximate.", "A shell's centre is the mean energy of the middle 80% of its filled states, over all its element's atoms, and its marks are the means around their 10% and 90% points. Its count includes its share of the bonds, so a formally empty shell has one too.", "Energies are from the Fermi level, and states are counted down to −12 eV, or −17 for La 5d, Zr 4d and Se 4p. A shell may have gaps between its marks, so its centre is a mean and needn't be a level. Weight in a distant band can pull a mark far out, and the centre too.", "Densities of states are of both spins, and are converged to about 5%, except beside narrow peaks and in dips. Those at the Fermi level are averaged over about 0.1 eV, so beside a steep edge they take in its tail.", "The rest of the states lies in shells that aren't named, such as most elements' outer s, or in no orbital, as between the atoms. Most metals' empty p shells aren't projected on, so their neighbours' counts and shares take in part of that weight.", "The d shell of La is wide enough to take in part of the neighbours' states, so its weight in the filled states and at the Fermi level can be too high.", "The f shell of La is empty in the free atom, so its count is mixed in from other states, and its weight in the filled states and at the Fermi level depends much on the projection.", "These states are calculated without spin–orbit coupling, which would split Se 4p.", "The remaining notes are on the crystal's structure and ground state.", "r²SCAN+rVV10 can give a metal moments that are too large, or that the real one lacks, and can choose the wrong order."], "caution": "The crystal's structure or ground state is in some doubt; see the notes after the results.", "structure": {"cell": {"a": 14.746, "b": 3.953, "c": 10.878, "beta": 125.57}, "sites": [["La", "4i", 0.0852, 0, 0.4128], ["Zr", "4i", 0.2536, 0, 0.8705], ["Se", "4i", 0.109, 0, 0.9485], ["Se", "4i", 0.3283, 0, 0.6938], ["Se", "4i", 0.3883, 0, 0.3337]], "relaxed_in": "r²SCAN+rVV10", "starting_structure": "a calculated one from the Alexandria database"}, "values": {"filled_shells": {"La 5d": {"electrons_per_atom": 1.9, "centre_eV": null, "lower_mark_eV": null, "upper_mark_eV": -1.3}, "La 4f": {"electrons_per_atom": 0.2, "centre_eV": -2.61, "lower_mark_eV": -4.4, "upper_mark_eV": -0.8}, "Zr 4d": {"electrons_per_atom": 2.8, "centre_eV": null, "lower_mark_eV": null, "upper_mark_eV": -0.3}, "Se 4p": {"electrons_per_atom": 4.5, "centre_eV": -3.59, "lower_mark_eV": -5.2, "upper_mark_eV": -2.2}}, "states_at_the_fermi_level_per_eV_per_atom": 0.34, "mean_states_per_eV_per_atom_in_ranges_from_the_fermi_level": {"−1.5 to 0 eV": 0.14, "−0.3 to 0 eV": 0.25, "0 to 0.3 eV": 0.54, "0 to 1.5 eV": 0.54}, "shares_at_the_fermi_level_percent": {"Zr 4d": 59, "La 5d": 21, "Se 4p": 12, "La 4f": 4, "the rest": 4}, "states_at_the_fermi_level_per_eV_per_atom_of_its_element": {"La 5d": 0.37, "La 4f": 0.066, "Zr 4d": 1.01, "Se 4p": 0.066}}, "ground_state": {"method": "r²SCAN+rVV10", "program": "our DFT code", "energy_above_hull_meV_per_atom": 110, "magnetic_order": "antiferromagnetic", "kind_of_order_is_decided_in_this_method": false}, "notes_on_the_results": {"notes": ["Part of La 5d lies far down, among the s bands, which pull its lower mark down to −11.4 eV, and can pull its centre too, which comes out at −4.08 eV, so neither is given as a value.", "Part of Zr 4d lies far down, among the s bands, which pull its lower mark down to −8.8 eV, and can pull its centre too, which comes out at −3.37 eV, so neither is given as a value.", "Within 1.5 eV of the Fermi level the density of states, per eV and atom and averaged over about 0.1 eV, is highest (1.22) at the upper end of that range. Unaveraged, it is under 0.002, as in a gap or a very light band, from about −1.42 to −0.82 eV.", "The remaining notes are on the crystal's structure and ground state.", "The magnetic order is undecided, since the lowest states are too close to rank with confidence."]}, "run_times": {"this_property": ["Our DFT code, r²SCAN+rVV10 single point with density of states (20 atoms, 243 k-points, 1,156-point k-mesh for the density of states, spin-polarised): 8.0 min on 16 vCPUs (Intel Xeon)."]}}